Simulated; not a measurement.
{"formula": "Ba6PtAu2P", "space_group": "R3", "property": "orbital make-up of the electronic states", "method": {"name": "r²SCAN, with Löwdin's projections of the states", "program": "our DFT code", "known_error": "In our tests on 61 crystals, our DFT code and VASP agreed within 0.05 eV on a centre and 1 point on a share nine times in ten, but another choice of orbitals often changes a share by 10 to 60% of itself, and typically moves a centre by 0.1 eV, or by 0.3 for an early metal's d and 0.7 for a metal's p."}, "notes": ["Our DFT code projects the states on free atoms' orbitals, made orthogonal by Löwdin's method, and our own script averages over energy, so counts and shares are approximate.", "A shell's centre is the mean energy of the middle 80% of its filled states, over all its element's atoms, and its marks are the means around their 10% and 90% points. Its count includes its share of the bonds, so a formally empty shell has one too.", "Energies are from the Fermi level, and states are counted down to −12 eV, or −17 for Ba 5p and P 3p. A shell may have gaps between its marks, so its centre is a mean and needn't be a level. Weight in a distant band can pull a mark far out, and the centre too.", "Densities of states are of both spins, and are converged to about 5%, except beside narrow peaks and in dips. Those at the Fermi level are averaged over about 0.1 eV, so beside a steep edge they take in its tail.", "The rest of the states lies in shells that aren't named, such as most elements' outer s, or in no orbital, as between the atoms. Most metals' empty p shells aren't projected on, so their neighbours' counts and shares take in part of that weight.", "The empty d shell of Ba is projected on for the shares, and not for the counts.", "The d shell of Ba is wide enough to take in part of the neighbours' states, so its weight at the Fermi level can be too high.", "These states are calculated without spin–orbit coupling, which would split Au 5d, Ba 5p and Pt 5d."], "values": {"filled_shells": {"Ba 5p": {"electrons_per_atom": 6.0, "centre_eV": -14.2, "lower_mark_eV": -14.4, "upper_mark_eV": -14.0}, "Pt 5d": {"electrons_per_atom": 9.6, "centre_eV": -2.8, "lower_mark_eV": -2.9, "upper_mark_eV": -2.7}, "Au 5d": {"electrons_per_atom": 9.9, "centre_eV": -4.67, "lower_mark_eV": -4.8, "upper_mark_eV": -4.6}, "P 3p": {"electrons_per_atom": 5.0, "centre_eV": -1.72, "lower_mark_eV": -2.4, "upper_mark_eV": -1.1}}, "states_at_the_fermi_level_per_eV_per_atom": 0.92, "mean_states_per_eV_per_atom_in_ranges_from_the_fermi_level": {"−1.5 to 0 eV": 0.34, "−0.3 to 0 eV": 0.84, "0 to 0.3 eV": 0.74, "0 to 1.5 eV": 0.99}, "shares_at_the_fermi_level_percent": {"Ba 5d": 62, "P 3p": 5, "Pt 5d": 1, "Au 5d": 1, "the rest": 31}, "states_at_the_fermi_level_per_eV_per_atom_of_its_element": {"Ba 5d": 0.95, "Pt 5d": 0.071, "Au 5d": 0.025, "P 3p": 0.49}}, "structure": {"cell": {"a": 8.044, "c": 22.703}, "sites": [["Ba", "9b", 0.0108, 0.3667, 0], ["Ba", "9b", 0.0116, 0.6423, 0.5008], ["Pt", "3a", 0, 0, 0.2452], ["Au", "3a", 0, 0, 0.4308], ["Au", "3a", 0, 0, 0.9329], ["P", "3a", 0, 0, 0.7437]], "relaxed_in": "r²SCAN", "starting_structure": "a calculated one from the Alexandria database"}, "ground_state": {"method": "r²SCAN", "program": "our DFT code", "energy_above_hull_meV_per_atom": 81, "magnetic_order": "none"}, "notes_on_the_results": {"notes": ["Within 1.5 eV of the Fermi level the density of states, per eV and atom and averaged over about 0.1 eV, is highest (1.52) at +1.15 eV. Unaveraged, it is under 0.002, as in a gap or a very light band, from about −1.43 to −0.63 eV."]}, "run_times": {"this_property": ["Our DFT code, r²SCAN single point with density of states, 2 runs (10 atoms, 6×6×6 k-mesh, 10×10×10 k-mesh for the density of states): 75 to 99 s each on 16 vCPUs (AMD EPYC).", "Of these, the runs added for the analysis of the shells (methods run: r²SCAN) used 20 vCPU-minutes.", "Of these, the runs added for the analysis of the Fermi level (methods run: r²SCAN) used 26 vCPU-minutes.", "A calculation may also rest on runs that weren't added for it."]}}